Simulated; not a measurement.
{"film": "amorphous In–Ga–Zn oxide (In:Ga:Zn = 4:1:1)", "defect": "an oxygen vacancy", "method": "Plane-wave PAW DFT in VASP 6.6.1, with the potentials In_d, Ga_d_GW, Zn, O and H, at 450 eV, in a periodic amorphous cell of about 72 metal atoms, made self-consistent at the one k-point (¼, ¼, ¼). Each run begins with a rough one in PBEsol, which in a charged cell gives a BRMIX warning, as it starts from neutral atoms. Every run is a single point at a structure that r²SCAN relaxed in our DFT code, in a cell that a learned potential had quenched. A defect's structure is a minimum from a search about one site. It needn't be the lowest there, nor its charge the stable one. The cell has one defect for about 100 O, and a uniform background cancels any charge. Its O are matched to the perfect film's by the least movement, which also names any vacant site, and a distance from the defect is from the nearest of that site and its H. r²SCAN and LAK are meta-GGAs, and HSE06 is a screened hybrid. A shift is a core electron's binding energy, as XPS sees it, less its element's mean in the perfect cell. An initial-state shift has no hole, and is that of the depth of r²SCAN's 1s level, for the metals too. A shift with the hole comes from the cost in total energy of taking an electron from one atom's O 1s, In 3d, Ga 2p or Zn 2p shell and out of the cell, while the valence electrons relax, without spin, and the atoms and the other core electrons are held. That cost less the 1s level's depth is set against its mean over eight O, or two atoms of that metal, drawn at random from the perfect cell, and the difference is added to the initial-state shift. A defect's cell is aligned with the perfect one on the levels of the half of the atoms that lie furthest from the defect. The atoms described are any hydroxyl's O, the nearest metal to any H on metal and, where electrons are trapped, the nearby metal or pair of metals whose spheres gain most s electrons in r²SCAN. Beside an H, those must also match the metals that hold the electrons in our DFT code. If that leaves no O or no metal, the most changed one is added, which is that within 4 Å whose 1s level the defect moves most, up or down. In, Ga and Zn count as bonded to O within 2.65, 2.35 and 2.5 Å, and to H within 2.45, 2.2 and 2.25, and H to O within 1.3.", "film's_making": "The film is modelled by 7 cubic, periodic and stoichiometric cells of 174 atoms, with no surface and no hydrogen of their own. A learned potential cooled each from a melt, at 10 K/ps from 1,900 to 700 K, at no pressure. 1 more of this film's cells was dropped for beginning to crystallise. r²SCAN relaxed the cells to zero pressure, though a cube keeps a shear stress of about 1 GPa, and aged them: it put a vacancy (neutral, and +2) or a proton at each O, or a hydride beside each metal atom, relaxed, undid that and relaxed again, and kept any form that was over 0.04 eV lower with no O–O or metal–metal bond. A wider search can still find lower ones. A sputtered or ALD film isn't made so, and its structure may differ.", "known_errors": "An initial-state shift can have the wrong sign beside a defect: in our first 450 or so defects, r²SCAN's hole added 0.4 to 1.0 eV at a hydroxyl, and took 0.3 to 1.0 eV from a metal with trapped electrons, 0.2 ± 0.1 from a hydride's metal and 0.1 ± 0.2 from an O beside a vacancy. Beside a charged defect that was alone, with no free carriers, the shifts would be roughly 0.2 eV higher for each positive charge and lower for each negative one, which can be 100% of them, and that isn't added. The few drawn atoms leave the zero of the shifts with a hole unsure by about 0.04 eV, or 8% of a shift of 0.5 eV. In five defects' cells, a cutoff of 600 eV or four k-points moved r²SCAN's shifts by at most 0.01 eV, or 2% of their mean size. Between gases, such shifts were within about 5% of those of PySCF with all electrons, though each metal had only two or three gases. No larger cell was tried, and no second code has repeated a film.", "lab_check": "Against hydroxyls' measured O 1s shifts in eight crystalline hydroxides and oxyhydroxides, r²SCAN's were 14% (0.16 eV) off on average, mostly too small, which passes our bar of 25%. LAK's and HSE06's were 12% off. In amorphous InGaZnO₄, ZnGa₂O₄ and ZnAl₂O₄, seven separations of O 1s from a metal's line, less the same in that metal's own oxide, were 92% (0.23 eV) off in r²SCAN, which misses that bar, though the sources themselves scatter by 0.1 to 0.3 eV. The shifts of metal–metal bonds in GaSe and InSe had the right sign and were 33% too small, but are too few for a test. No shift at a vacancy or a hydride was checked.", "series": "XPS shifts: oxygen vacancies in amorphous In–Ga–Zn oxide (In:Ga:Zn = 4:1:1)", "cell": {"name": "cell 7, site 130", "atoms_with_no_defect": "In48 Ga12 Zn12 O102", "side_Å": 13.24, "film's_density_g/cm³": 6.37}, "charge": "0", "metals_about_the_vacant_site_in_the_perfect_film": "In4", "atoms_within_4_Å_of_the_defect_or_described_below,_by_their_numbers_in_this_cell,_xyz_in_Å": "the vacant site: 0.00 0.00 0.00; In 4: -0.81 -1.30 -0.52; In 22: 1.29 0.64 -1.29; In 26: -0.90 1.36 1.20; O 138: 1.05 0.88 1.95; In 40: 1.94 -1.10 1.45; O 125: 0.73 -2.63 0.34; O 161: 0.80 2.61 -0.58; O 110: 2.76 -0.52 -0.37; O 134: -2.47 -0.17 -1.62; O 113: -1.97 0.24 2.55; O 156: -2.56 -2.10 0.32; O 153: 0.94 -0.01 -3.21; O 151: -0.63 -2.53 -2.20; O 77: -2.33 2.53 -0.01; O 84: 0.52 -1.69 3.05; In 23: 1.77 2.81 1.46; Zn 68: -2.90 1.75 -1.78; O 88: -0.45 3.39 1.81; Ga 51: -3.80 -0.95 -0.44", "about_this_form": ["The perfect film here is a lower form of the cell, to which the search for this defect led, though the drawn atoms are the first form's."], "atoms": [{"line": "O 1s of atom 138", "is": "the most changed O within 4 Å", "neighbours_(and_how_many_O_each_metal_has)": "In at 2.12 Å (6 O), In at 2.15 Å (4 O), In at 2.22 Å (6 O), In at 2.33 Å (5 O)", "from_the_defect_Å": 2.38, "in_the_perfect_film": "In at 2.09 Å (6 O), In at 2.16 Å (5 O), In at 2.18 Å (5 O), In at 2.26 Å (7 O)", "moved_from_there_Å": 0.26, "initial-state_shift_in_r²SCAN_eV": 0.15, "of_which_the_change_from_the_perfect_film_eV": 0.43, "shift_with_the_hole_eV": {"r²SCAN": -0.06, "LAK": -0.08, "HSE06": -0.05}}, {"line": "In 3d of atom 4", "is": "a metal with a share of the trapped electrons", "neighbours": "O at 2.09, 2.10, 2.21 and 2.29 Å; nearest metal In at 2.97 Å", "from_the_defect_Å": 1.62, "in_the_perfect_film": "O at 2.04, 2.04, 2.05, 2.11 and 2.30 Å; nearest metal Ga at 2.97 Å", "moved_from_there_Å": 0.45, "s_electrons_gained_in_r²SCAN": 0.09, "initial-state_shift_in_r²SCAN_eV": 0.36, "of_which_the_change_from_the_perfect_film_eV": 0.52, "shift_with_the_hole_eV": {"r²SCAN": -0.18, "LAK": -0.24, "HSE06": -0.2}}, {"line": "In 3d of atom 22", "is": "a metal with a share of the trapped electrons", "neighbours": "O at 2.06, 2.10, 2.15 and 2.35 Å; nearest metal In at 2.97 Å", "from_the_defect_Å": 1.94, "in_the_perfect_film": "O at 2.05, 2.10, 2.10, 2.15 and 2.30 Å; nearest metal Ga at 3.05 Å", "moved_from_there_Å": 0.16, "s_electrons_gained_in_r²SCAN": 0.05, "initial-state_shift_in_r²SCAN_eV": 0.72, "of_which_the_change_from_the_perfect_film_eV": 0.49, "shift_with_the_hole_eV": {"r²SCAN": 0.23, "LAK": 0.19, "HSE06": 0.24}}], "other_atoms_within_4_Å": {"columns": "the atom (and its neighbours), its distance from the defect in Å, its initial-state shift in r²SCAN, and the change in that from the perfect film, in eV", "rows": ["In 26 (4 O, was 5 O) 2.02 0.72 0.52", "In 40 (6 O, was 7 O) 2.66 -0.10 0.03", "O 125 (In4) 2.75 0.21 0.02", "O 161 (In4) 2.79 0.46 0.15", "O 110 (In3) 2.84 0.06 0.25", "O 134 (In2GaZn) 2.96 0.34 0.17", "O 113 (In3) 3.23 0.23 0.11", "O 156 (In2Ga) 3.32 0.05 0.05", "O 153 (In2Ga) 3.35 0.16 -0.05", "O 151 (In4) 3.41 -0.05 -0.19", "O 77 (In3Zn) 3.44 0.57 0.10", "O 84 (In3) 3.53 -0.36 0.05", "In 23 (6 O) 3.63 0.46 0.10", "Zn 68 (4 O) 3.83 0.02 0.03", "O 88 (In4) 3.87 0.10 0.00", "Ga 51 (4 O) 3.94 0.17 0.10"]}, "initial-state_shifts_in_r²SCAN_of_the_cell's_101_O": {"mean_change_from_the_perfect_film_of_the_12_within_4_Å_eV": 0.09, "greatest_eV": {"here": 1.29, "at_the_same_sites_in_the_perfect_film": 1.26}, "number_over_+0.8_eV": {"here": 3, "at_the_same_sites_in_the_perfect_film": 3}}, "mean_seconds_for_one_hole_on_16_vCPUs,_with_the_last_two_starting_from_r²SCAN's_orbitals": {"the start in PBEsol": 402, "r²SCAN": 563, "LAK": 723, "HSE06": 3495}, "run_times": ["r²SCAN ground state, with core levels and field gradients, in VASP, 2 runs (173 to 174 atoms): 468 to 835 s each on 16 vCPUs (AMD EPYC).", "single points with a core hole in r²SCAN, then LAK, then HSE06, in VASP, 3 runs (173 atoms): 3,830 to 7,148 s each on 16 vCPUs (AMD EPYC, Intel Xeon).", "LAK ground state, with core levels and field gradients, in VASP (173 atoms): 804 s on 16 vCPUs (AMD EPYC).", "HSE06 ground state, with core levels and field gradients, in VASP (173 atoms): 3,268 s on 16 vCPUs (AMD EPYC)."]}